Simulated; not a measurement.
{"material": "amorphous SiO₂/largely crystalline HfO₂ with an oxide layer of 75% Y and 25% Li", "family": "dipole layers between amorphous silica and largely crystalline hafnia", "design": {"dopant": "Li", "codopant": "Y", "share": 75}, "added_cations_1e14_per_cm2": {"Li": 1.81, "Y": 5.44}, "method": "Learned potentials made this structure. NEP89 quenched the two films, and PET-MAD relaxed them, and then, with every mass set to 25 u, melted the middle of the stack at 5000 K, held it at 3200 K for 4.5 ps, cooled it to 1400 K in 9 ps and then to 100 K, and relaxed it. r²SCAN at 500 eV (PAW, Γ point, dipole correction) then relaxed it for up to 12 steps, towards 0.12 eV/Å. Atoms tagged 0 stayed where the potentials put them, and those tagged 2 moved as one body. The undoped stacks' and crystalline oxides' values were calculated beforehand in the DFT code, with the same PAW files. A threshold shift is the vacuum step of a blank, which is the same stack with a layer of HfO₂, less this stack's.", "check_against_measurements": "This method missed its check: for six elements, differences between mean shifts were 0.32 V off, where 0.25 was allowed and predicting no change gives 0.44. That supports a large change's direction, and not its size. The other quantities are unchecked. No measured shift was compared for Li. Measured with Y alone, in other stacks: −0.14 V for 0.1 nm of its oxide, and −0.22 V for 0.7 nm (Zheng et al., IEEE Transactions on Electron Devices, 2022).", "limits": "There is no silicon channel, gate metal or fixed charge, and the layer was put at the interface by hand. The potentials have no explicit long-range electrostatics. PET-MAD's energies favour large dipoles more than r²SCAN's do, so it probably exaggerates differences between layers. The slab's free faces can set its gap. The melt's height is fixed by an assumed volume for each oxide, which the added thickness mostly repeats.", "note": "This is one small glass. Its step scatters from glass to glass by 0.6 to 1.2 V, depending on the layer, so only the mean of many is a prediction. A state's shares are as the DFT code divides it among the atoms, and another division would give other shares.", "zero_of_the_shifts": "The blank only adds HfO₂ to HfO₂, which should shift nothing, yet its vacuum step lies 0.26 ± 0.05 V from that of the stack with no layer, for an unknown cause. So the zero of these shifts is unsure by about that much, and those from the blank were mostly more negative than the measured ones.", "threshold_shift_of_all_cells_V": {"mean": -0.529, "standard_error": 0.073, "cells": 128, "mean_from_the_stack_with_no_layer": -0.265}, "r2SCAN": {"vacuum_step_hafnia_less_silica_eV": 0.721, "slab_gap_eV": 3.35, "highest_filled_state_shares": {"O": 0.96, "Si": 0.0, "Hf": 0.04, "Y": 0.0, "Li": 0.0}, "lowest_empty_state_shares": {"O": 0.69, "Si": 0.28, "Hf": 0.0, "Y": 0.01, "Li": 0.01}, "threshold_shift_V": -2.582, "largest_force_left_eV_per_angstrom": 0.262, "dopants": {"Li": {"effective_coordination_number": 2.88, "oxygen_bond_angstrom": 1.972, "share_of_its_oxygens_on_Si": 0.62, "share_of_its_oxygens_on_Hf": 0.25}, "Y": {"effective_coordination_number": 5.35, "oxygen_bond_angstrom": 2.279, "share_of_its_oxygens_on_Si": 0.48, "share_of_its_oxygens_on_Hf": 0.6}}, "Si_O_Si_bridges": 42, "oxygens_on_one_Si": 12, "O_O_bonds": 0}, "structure_from_the_learned_potentials": {"cell_angstrom": [10.5, 10.5, 29.0], "elements": "O O O O Si O Si O O O O O Si O O Si Si Si O Si Si O O O Si O Si O O Si O O O Si O O O O O Si Si O O Si O O O O O Si Si O O O O O O Si Si O Si O O O Si Si O O Si O O Si O Hf Hf O O O O O O O O O O O O Hf O O Hf Hf O O O Hf Hf O O Hf O Hf Hf O Hf Hf Hf Hf O O Hf O Hf O O O O O O O O O O Hf O O O O Hf Hf Hf Hf O O O O Hf O Hf O O Hf O O O O Y Y Y Y Y O Y O O O O Li Li O O O", "tags": "010011110010000101000110111100010010000011101100100010111111000110101101212112222211122112221222111211121121112222121111211121222112122222212111111111111111111111", "positions_angstrom": [[7.958, 3.794, 7.765], [6.065, 8.46, 10.137], [5.118, 6.359, 5.465], [9.864, 5.05, 6.214], [2.887, 9.684, 9.698], [0.802, 2.897, 9.858], [4.591, 4.389, 10.323], [6.306, 9.542, 12.663], [9.252, 0.925, 7.917], [0.346, 1.408, 5.784], [4.42, 4.009, 11.879], [6.62, 9.999, 7.779], [1.799, 3.466, 8.728], [5.679, 4.941, 7.554], [5.818, 0.955, 5.606], [10.493, 6.852, 12.387], [1.825, 1.175, 6.461], [5.694, 8.198, 13.277], [1.164, 7.209, 6.672], [4.845, 2.131, 6.157], [5.746, 4.946, 5.921], [5.95, 3.574, 9.787], [5.664, 1.33, 11.629], [1.703, 10.051, 6.467], [0.912, 1.413, 10.562], [4.045, 7.958, 13.288], [6.313, 6.928, 10.606], [6.99, 3.996, 13.023], [5.318, 7.782, 7.795], [0.31, 5.913, 7.246], [3.46, 8.271, 6.12], [0.888, 1.795, 12.101], [8.858, 8.914, 8.946], [5.643, 9.071, 8.728], [3.048, 8.77, 11.0], [2.117, 8.838, 8.545], [7.311, 4.863, 5.456], [4.976, 3.59, 5.405], [1.847, 2.175, 7.749], [2.095, 8.552, 6.947], [9.133, 7.386, 9.527], [1.489, 7.505, 12.678], [7.69, 0.292, 10.379], [9.296, 1.217, 6.287], [6.38, 7.025, 12.248], [3.271, 3.914, 9.444], [4.357, 10.012, 9.046], [9.771, 6.56, 8.271], [7.747, 6.572, 9.934], [6.4, 3.652, 8.238], [5.002, 7.804, 6.195], [8.697, 2.614, 5.711], [10.007, 7.406, 10.902], [8.28, 0.032, 5.738], [10.256, 0.365, 10.171], [8.76, 2.245, 15.027], [5.072, 5.95, 10.217], [8.934, 0.018, 9.312], [6.903, 0.41, 11.912], [0.089, 5.238, 12.472], [6.719, 10.214, 6.142], [3.318, 1.574, 5.883], [5.481, 2.404, 7.667], [7.13, 0.305, 15.58], [8.395, 0.688, 14.64], [8.514, 4.124, 6.269], [2.301, 0.642, 10.109], [6.064, 8.851, 5.517], [5.392, 3.895, 13.239], [6.128, 7.72, 14.75], [1.253, 4.799, 7.978], [2.669, 8.615, 12.581], [6.355, 2.443, 21.772], [4.377, 9.39, 19.389], [7.82, 2.44, 23.164], [1.539, 6.456, 15.711], [10.319, 4.255, 19.943], [1.102, 5.943, 21.775], [1.102, 9.448, 21.771], [1.105, 2.446, 21.781], [9.078, 9.456, 21.574], [3.866, 7.697, 23.53], [2.96, 1.393, 15.772], [5.87, 9.25, 17.939], [1.41, 2.358, 18.556], [6.672, 4.189, 23.593], [3.829, 9.457, 21.575], [7.586, 10.432, 17.466], [4.842, 0.776, 20.027], [3.864, 4.195, 23.541], [5.242, 7.691, 22.065], [7.824, 5.94, 23.163], [0.983, 2.601, 14.514], [1.427, 7.696, 23.583], [9.08, 2.444, 21.582], [5.236, 0.693, 22.064], [4.272, 2.808, 16.102], [0.724, 9.477, 17.315], [10.184, 6.221, 17.57], [10.486, 0.696, 22.066], [2.772, 8.052, 19.178], [6.301, 2.968, 18.761], [1.254, 4.974, 17.16], [6.677, 7.691, 23.59], [9.378, 6.005, 19.418], [1.045, 9.294, 19.232], [7.824, 9.445, 23.16], [6.726, 7.258, 17.457], [0.033, 0.569, 19.946], [5.179, 7.643, 20.002], [2.574, 5.943, 23.16], [6.352, 9.442, 21.775], [2.573, 2.444, 23.169], [9.112, 4.195, 23.537], [4.757, 6.515, 17.473], [1.42, 0.693, 23.593], [2.652, 0.079, 19.147], [4.668, 2.661, 14.056], [10.42, 7.69, 19.914], [7.09, 1.22, 18.919], [9.111, 0.693, 23.539], [7.538, 6.54, 19.023], [4.303, 2.481, 18.116], [3.946, 6.102, 19.38], [6.669, 0.693, 23.589], [3.097, 4.38, 16.172], [3.862, 0.696, 23.537], [1.424, 4.197, 23.595], [10.489, 7.696, 22.062], [9.927, 2.373, 19.121], [8.375, 3.823, 16.402], [10.488, 4.193, 22.069], [2.301, 5.228, 18.774], [9.079, 5.946, 21.578], [9.116, 7.697, 23.531], [3.832, 5.941, 21.578], [2.573, 9.448, 23.159], [3.829, 2.448, 21.583], [5.236, 4.19, 22.069], [10.325, 3.489, 17.06], [6.353, 5.939, 21.778], [3.112, 1.954, 19.577], [5.114, 4.345, 19.862], [8.317, 8.55, 17.082], [8.093, 0.832, 13.002], [9.28, 1.145, 17.584], [9.882, 3.198, 13.257], [0.639, 1.322, 16.292], [7.522, 5.939, 14.075], [2.652, 1.583, 13.529], [10.205, 8.135, 15.972], [5.122, 5.189, 14.212], [3.838, 6.373, 15.444], [9.573, 7.279, 13.696], [7.397, 5.715, 16.29], [6.352, 3.114, 16.713], [2.378, 9.98, 13.313], [0.313, 5.652, 14.415], [5.344, 1.499, 9.865], [9.242, 4.722, 14.799], [9.714, 10.302, 15.022], [8.173, 3.775, 18.54]]}, "structure_after_r2SCAN": {"cell_angstrom": [10.5, 10.5, 29.0], "elements": "O O O O Si O Si O O O O O Si O O Si Si Si O Si Si O O O Si O Si O O Si O O O Si O O O O O Si Si O O Si O O O O O Si Si O O O O O O Si Si O Si O O O Si Si O O Si O O Si O Hf Hf O O O O O O O O O O O O Hf O O Hf Hf O O O Hf Hf O O Hf O Hf Hf O Hf Hf Hf Hf O O Hf O Hf O O O O O O O O O O Hf O O O O Hf Hf Hf Hf O O O O Hf O Hf O O Hf O O O O Y Y Y Y Y O Y O O O O Li Li O O O", "tags": "010011110010000101000110111100010010000011101100100010111111000110101101212112222211122112221222111211121121112222121111211121222112122222212111111111111111111111", "positions_angstrom": [[7.958, 3.794, 7.765], [6.101, 8.459, 10.108], [5.118, 6.359, 5.465], [9.864, 5.05, 6.214], [2.898, 9.663, 9.696], [0.786, 2.877, 9.835], [4.604, 4.391, 10.293], [6.374, 9.6, 12.584], [9.252, 0.925, 7.917], [0.346, 1.408, 5.784], [4.398, 3.984, 11.832], [6.62, 9.999, 7.779], [1.799, 3.466, 8.728], [5.679, 4.941, 7.554], [5.818, 0.955, 5.606], [10.631, 6.932, 12.339], [1.825, 1.175, 6.461], [5.808, 8.272, 13.259], [1.164, 7.209, 6.672], [4.845, 2.131, 6.157], [5.746, 4.946, 5.921], [5.963, 3.574, 9.776], [5.586, 1.31, 11.522], [1.703, 10.051, 6.467], [0.911, 1.377, 10.536], [4.154, 8.069, 13.297], [6.353, 6.938, 10.59], [7.1, 4.096, 12.721], [5.318, 7.782, 7.795], [0.31, 5.913, 7.246], [3.46, 8.271, 6.12], [0.974, 1.756, 12.06], [8.858, 8.914, 8.946], [5.643, 9.071, 8.728], [3.12, 8.73, 10.962], [2.117, 8.838, 8.545], [7.311, 4.863, 5.456], [4.976, 3.59, 5.405], [1.847, 2.175, 7.749], [2.095, 8.552, 6.947], [9.181, 7.404, 9.538], [1.561, 7.689, 12.74], [7.616, 0.347, 10.242], [9.296, 1.217, 6.287], [6.416, 7.09, 12.207], [3.281, 3.913, 9.408], [4.357, 10.012, 9.046], [9.771, 6.56, 8.271], [7.805, 6.58, 9.962], [6.4, 3.652, 8.238], [5.002, 7.804, 6.195], [8.697, 2.614, 5.711], [10.148, 7.472, 10.828], [8.28, 0.032, 5.738], [10.218, 0.368, 10.176], [8.968, 2.271, 14.75], [5.119, 5.945, 10.198], [8.916, 0.018, 9.293], [6.884, 0.468, 11.805], [0.322, 5.332, 12.32], [6.719, 10.214, 6.142], [3.318, 1.574, 5.883], [5.481, 2.404, 7.667], [7.43, 0.263, 15.328], [8.627, 0.713, 14.346], [8.514, 4.124, 6.269], [2.281, 0.616, 10.038], [6.064, 8.851, 5.517], [5.535, 3.976, 13.103], [6.348, 7.804, 14.694], [1.253, 4.799, 7.978], [2.792, 8.734, 12.567], [6.746, 2.613, 21.324], [4.691, 9.562, 18.994], [8.211, 2.611, 22.717], [1.731, 6.362, 15.452], [10.59, 4.369, 19.436], [1.493, 6.113, 21.328], [1.493, 9.618, 21.324], [1.496, 2.616, 21.334], [9.469, 9.626, 21.126], [4.257, 7.867, 23.083], [3.13, 1.444, 15.484], [6.186, 9.42, 17.573], [1.687, 2.718, 18.012], [7.063, 4.359, 23.146], [4.22, 9.628, 21.128], [7.97, 10.438, 17.207], [5.351, 0.972, 19.534], [4.255, 4.365, 23.094], [5.633, 7.862, 21.618], [8.215, 6.11, 22.716], [1.239, 2.997, 14.257], [1.818, 7.866, 23.136], [9.471, 2.614, 21.135], [5.627, 0.864, 21.616], [4.456, 2.788, 15.983], [1.066, 9.49, 16.86], [10.463, 6.206, 17.23], [10.877, 0.866, 21.619], [3.081, 8.268, 18.755], [6.454, 2.767, 18.671], [1.471, 4.783, 17.13], [7.068, 7.861, 23.142], [9.62, 6.172, 19.025], [1.398, 9.407, 18.768], [8.216, 9.615, 22.713], [6.953, 7.377, 17.027], [0.541, 0.83, 19.534], [5.49, 7.804, 19.573], [2.965, 6.113, 22.713], [6.742, 9.613, 21.328], [2.964, 2.615, 22.722], [9.503, 4.365, 23.09], [5.016, 6.643, 17.13], [1.811, 0.863, 23.145], [3.001, 0.264, 18.68], [4.949, 2.715, 13.951], [10.731, 7.854, 19.466], [7.881, 1.322, 18.802], [9.502, 0.863, 23.091], [7.795, 6.685, 18.599], [4.405, 2.712, 17.993], [4.371, 6.148, 19.012], [7.06, 0.864, 23.142], [3.301, 4.364, 16.012], [4.253, 0.866, 23.09], [1.815, 4.367, 23.148], [10.88, 7.866, 21.614], [9.85, 2.428, 18.754], [8.441, 3.838, 16.153], [10.879, 4.363, 21.622], [2.658, 5.347, 18.566], [9.47, 6.116, 21.13], [9.507, 7.867, 23.084], [4.223, 6.111, 21.13], [2.964, 9.618, 22.712], [4.22, 2.618, 21.136], [5.627, 4.36, 21.621], [10.307, 3.496, 16.812], [6.744, 6.109, 21.331], [3.05, 2.101, 19.268], [5.558, 4.502, 19.488], [8.645, 8.589, 16.742], [8.152, 0.922, 12.754], [9.668, 1.044, 17.206], [9.988, 3.284, 13.007], [0.821, 1.392, 15.862], [7.721, 5.995, 13.863], [2.907, 1.793, 13.301], [10.547, 7.996, 15.66], [5.258, 5.286, 14.013], [3.902, 6.387, 15.273], [9.583, 7.367, 13.507], [7.521, 5.693, 16.018], [6.534, 2.837, 16.583], [2.585, 10.171, 13.155], [0.858, 5.141, 14.267], [5.308, 1.455, 9.76], [9.368, 4.741, 14.526], [10.011, 10.404, 14.576], [8.227, 3.801, 18.286]]}, "run_times": ["melt and quench of 2 cells with the learned potential PET-MAD, 64 runs (162 atoms): 1,920 to 5,790 s each on 4 vCPUs (AMD EPYC, Intel Xeon).", "r²SCAN relaxation, 128 runs (162 atoms): 92 to 1,271 s each on 16 vCPUs (AMD EPYC, Intel Xeon).", "HSE06 single point, 4 runs (162 atoms): 438 to 804 s each on 16 vCPUs (AMD EPYC, Intel Xeon)."]}